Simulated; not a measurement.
{"formula": "RhPt12Zn3", "space_group": "P4/mmm", "property": "orbital make-up of the electronic states", "method": {"name": "r²SCAN, with Löwdin's projections of the states", "program": "our DFT code", "known_error": "In our tests on 61 crystals, our DFT code and VASP agreed within 0.05 eV on a centre and 1 point on a share nine times in ten, but another choice of orbitals often changes a share by 10 to 60% of itself, and typically moves a centre by 0.1 eV, or by 0.3 for an early metal's d and 0.7 for a metal's p."}, "notes": ["Our DFT code projects the states on free atoms' orbitals, made orthogonal by Löwdin's method, and our own script averages over energy, so counts and shares are approximate.", "A shell's centre is the mean energy of the middle 80% of its filled states, over all its element's atoms, and its marks are the means around their 10% and 90% points. Its count includes its share of the bonds, so a formally empty shell has one too.", "In our tests against measurement (in arXiv:1505.05245 and arXiv:2007.11150), r²SCAN put the d states of Zn and Cd 1.6 to 3.2 eV too high.", "Energies are from the Fermi level, and states are counted down to −12 eV, or −17 for Zn 3d. A shell may have gaps between its marks, so its centre is a mean and needn't be a level. Weight in a distant band can pull a mark far out, and the centre too.", "Densities of states are of both spins, and are converged to about 5%, except beside narrow peaks and in dips. Those at the Fermi level are averaged over about 0.1 eV, so beside a steep edge they take in its tail.", "The rest of the states lies in shells that aren't named, such as most elements' outer s, or in no orbital, as between the atoms. Most metals' empty p shells aren't projected on, so their neighbours' counts and shares take in part of that weight.", "These states are calculated without spin–orbit coupling, which would split Pt 5d.", "The remaining notes are on the crystal's structure and ground state.", "The magnetic orders were compared without spin–orbit coupling, which is strong on Rh, and can change which is lowest.", "r²SCAN can give a metal moments that are too large, or that the real one lacks, and can choose the wrong order."], "caution": "The crystal's structure or ground state is in some doubt; see the notes after the results.", "structure": {"cell": {"a": 3.9, "c": 15.585}, "sites": [["Rh", "1a", 0, 0, 0], ["Pt", "1c", 0.5, 0.5, 0], ["Pt", "1d", 0.5, 0.5, 0.5], ["Pt", "2h", 0.5, 0.5, 0.2505], ["Pt", "4i", 0, 0.5, 0.126], ["Pt", "4i", 0, 0.5, 0.3754], ["Zn", "1b", 0, 0, 0.5], ["Zn", "2g", 0, 0, 0.2519]], "relaxed_in": "r²SCAN", "starting_structure": "a calculated one from the Alexandria database"}, "values": {"filled_shells": {"Rh 4d": {"electrons_per_atom": 8.2, "centre_eV": -2.8, "lower_mark_eV": -5.8, "upper_mark_eV": -0.5}, "Pt 5d": {"electrons_per_atom": 9.0, "centre_eV": -3.43, "lower_mark_eV": -6.1, "upper_mark_eV": -1.0}, "Zn 3d": {"electrons_per_atom": 10.0, "centre_eV": -7.16, "lower_mark_eV": -7.5, "upper_mark_eV": -5.8}}, "states_at_the_fermi_level_per_eV_per_atom": 0.83, "mean_states_per_eV_per_atom_in_ranges_from_the_fermi_level": {"−1.5 to 0 eV": 1.02, "−0.3 to 0 eV": 0.82, "0 to 0.3 eV": 0.89, "0 to 1.5 eV": 0.46}, "shares_at_the_fermi_level_percent": {"Pt 5d": 79, "Rh 4d": 9, "the rest": 12}, "states_at_the_fermi_level_per_eV_per_atom_of_its_element": {"Rh 4d": 1.22, "Pt 5d": 0.87, "Zn 3d": 0.011}}, "ground_state": {"method": "r²SCAN", "program": "our DFT code", "energy_above_hull_meV_per_atom": 0, "magnetic_order": "antiferromagnetic", "kind_of_order_is_decided_in_this_method": false}, "notes_on_the_results": {"notes": ["Within 1.5 eV of the Fermi level the density of states, per eV and atom and averaged over about 0.1 eV, is highest (1.53) at the lower end of that range. Within 1.5 eV of the Fermi level it is lowest (0.17) at the upper end of that range.", "The remaining notes are on the crystal's structure and ground state.", "The magnetic order is undecided, since the lowest states are too close to rank with confidence."]}, "run_times": {"this_property": ["Our DFT code, r²SCAN single point with density of states, 2 runs (32 atoms, 867-point k-mesh for the density of states, spin-polarised): 4.8 min (243 k-points) and 13 min (588 k-points) on 16 vCPUs."]}}